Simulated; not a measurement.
{"formula": "EuPaP2", "space_group": "R-3m", "property": "electric field gradients and quadrupole couplings", "method": {"name": "r²SCAN", "program": "dft", "known_error": "In our tests on 74 crystals, none a known magnet or with a U, 83 quadrupole couplings lay typically 10% from the measured ones, but small ones can be far off, and in four salts with nearly degenerate d orbitals Fe's Mössbauer splittings were mostly 1.6 to 3 times too large."}, "notes": ["The gradients are for atoms at rest. Vzz is the tensor's principal value of largest size. A coupling is the size of eQVzz/h, for the isotope's tabulated quadrupole moment Q (Stone, IAEA, INDC(NDS)-0833, 2021).", "Spin–orbit coupling is left out, which can move the gradients at and beside Eu and Pa. In our tests it moved some heavy elements' by next to nothing, and Bi's in Bi₂Se₃ by over half.", "We haven't compared a gradient at Eu with measurement, so the known error doesn't cover it.", "The gradients are those of the magnetic state, whose order, uneven filling of the orbitals or slight distortion can give a site a gradient or an asymmetry that the structure's symmetry forbids. Where it makes a site's atoms differ, the largest is given. An NQR line leaves out the hyperfine field of that order, which would split it.", "The remaining notes are on the crystal's structure and ground state.", "Few compounds of Pa have been made, so a missing competing phase is likelier than usual.", "r²SCAN can make the volume of a compound of divalent Eu 5% too small.", "r²SCAN can choose the wrong magnetic order in a metal."], "caution": "Some of these results are doubtful; see the notes after them.", "values": {"sites": {"Eu": {"Vzz_1e21_V_per_m2": -2.43, "asymmetry": 0.0, "Vzz_axis": "along c", "isotope": "151Eu", "quadrupole_coupling_size_MHz": 53.1, "highest_NQR_line_MHz": 15.9}, "Pa": {"Vzz_1e21_V_per_m2": null}, "P": {"Vzz_1e21_V_per_m2": 0.56, "asymmetry": 0.0}}}, "structure": {"cell": {"a": 4.072, "c": 20.129}, "sites": [["Eu", "3a", 0, 0, 0], ["Pa", "3b", 0, 0, 0.5], ["P", "6c", 0, 0, 0.2428]], "relaxed_in": "r²SCAN", "starting_structure": "a calculated one from the Alexandria database"}, "ground_state": {"method": "r²SCAN", "program": "dft", "energy_above_hull_meV_per_atom": 6, "magnetic_order": "antiferromagnetic"}, "notes_on_the_results": {"notes": ["In 10²¹ V/m², Vzz comes out as +11.2 (asymmetry 0.00) at Pa. That isn't given as a value, since the f shell may be partly filled, and this calculation can't be relied on for which of its orbitals are filled.", "At P, a coarser mesh of k-points may change the gradient by up to a quarter, or by 0.04 × 10²¹ V/m² where it is small.", "The remaining notes are on the crystal's structure and ground state.", "r²SCAN puts europium's filled 4f states too high, which often closes a gap. In that functional the crystal's electrons nearly fill whole bands, so the real one may well be a semiconductor. DFT can miss strong correlation in the 5f bands of protactinium, so the real states at the Fermi level may be quite different.", "Spin–orbit coupling takes the ground state's density of states at the Fermi level from 0.87 to 1.14 per eV per atom. So large a change may come from a sharp peak, and is then unreliable."]}, "run_times": {"this_property": ["r²SCAN single point with electric field gradients, 2 runs (8 atoms, spin-polarised): 43 s (1,024 k-points) and 1.9 min (2,000 k-points) on 16 vCPUs (Intel Xeon)."]}}